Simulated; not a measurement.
{"formula": "LiCdBO3", "space_group": "P-1", "property": "band gap", "method": {"name": "HSE06, without phonons or spin–orbit coupling, but for the values that name the coupling", "program": "dft"}, "notes": ["Coordinates of k are in the reciprocal axes of the conventional cell."], "structure": {"cell": {"a": 5.2, "b": 5.248, "c": 6.106, "alpha": 89.5, "beta": 67.56, "gamma": 60.96}, "sites": [["Li", "2i", 0.0657, 0.3651, 0.1654], ["Cd", "2i", 0.3437, 0.7411, 0.2656], ["B", "2i", 0.3016, 0.933, 0.7675], ["O", "2i", 0.1303, 0.8558, 0.6821], ["O", "2i", 0.2234, 0.224, 0.8038], ["O", "2i", 0.4589, 0.2839, 0.1762]], "relaxed_in": "r²SCAN", "starting_structure": "a measured one from the Crystallography Open Database"}, "values": {"band_gap_eV": 4.26, "gap_type": "direct", "valence_top_at": "Γ", "conduction_bottom_at": "Γ", "least_direct_gap_eV": 4.26, "band_gap_with_spin_orbit_eV": 4.26}, "ground_state": {"method": "r²SCAN", "program": "dft", "energy_above_hull_meV_per_atom": 0, "band_gap_eV": 3.1, "magnetic_order": "none"}, "notes_on_the_results": {"notes": ["The valence bands are as high at the zone-boundary point k = (0, 0.5, −0.5), to within 0.01 eV.", "Spin–orbit coupling doesn't change the gap in r²SCAN on this structure, and so is taken not to change HSE06's."], "on_the_method": {"known_error": "In our tests on crystals other than halides to which it gave 4 to 6 eV, HSE06 missed 14 measured band gaps by 0.4 eV on average, nearly always too narrow, and 28 edges of absorption by as much, either way."}}, "run_times": {"this_property": ["HSE06 single point with band energies (12 atoms, 48 k-points, bands at 4 k-points): 12 s on 16 vCPUs (AMD EPYC).", "r²SCAN+SOC single point with band energies (12 atoms, 80 k-points, with a search for the band edges over many further k-points): 6 s on 16 vCPUs (AMD EPYC).", "Together these used 4.8 vCPU-minutes.", "Of these, the runs added for a study of the band edges with spin–orbit coupling (methods run: r²SCAN+SOC) used 96 vCPU-seconds.", "A calculation may also rest on runs that weren't added for it."]}}